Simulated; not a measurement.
{"formula": "Au3Cd", "space_group": "I4/mmm", "property": "electric field gradients and quadrupole couplings", "method": {"name": "r²SCAN", "program": "dft", "known_error": "These runs use's own PAW data, which differ from the ground state's."}, "notes": ["The gradients are for atoms at rest. Vzz is the tensor's principal value of largest size. A coupling is the size of eQVzz/h, for the isotope's tabulated quadrupole moment Q (Stone, IAEA, INDC(NDS)-0833, 2021). A site's number counts its element's sites in the structure's order.", "Spin–orbit coupling is left out, which can move the gradients at and beside Au. In our tests it moved some heavy elements' by next to nothing, and Bi's in Bi₂Se₃ by over half."], "caution": "Some of these results are doubtful; see the notes after them.", "structure": {"cell": {"a": 4.16, "c": 16.678}, "sites": [["Au", "4c", 0, 0.5, 0], ["Au", "4d", 0, 0.5, 0.25], ["Au", "4e", 0, 0, 0.1226], ["Cd", "4e", 0, 0, 0.373]], "relaxed_in": "r²SCAN", "starting_structure": "a calculated one from the Open Quantum Materials Database"}, "values": {"sites": {"Au1": {"Vzz_1e21_V_per_m2": -8.36, "asymmetry": 0.17, "Vzz_axis": "at right angles to c", "isotope": "197Au", "quadrupole_coupling_size_MHz": 111, "highest_NQR_line_MHz": 55.5}, "Au2": {"Vzz_1e21_V_per_m2": 3.23, "asymmetry": 0.0, "Vzz_axis": "along c", "isotope": "197Au", "quadrupole_coupling_size_MHz": 42.8, "highest_NQR_line_MHz": 21.4}, "Au3": {"Vzz_1e21_V_per_m2": -8.16, "asymmetry": 0.0, "Vzz_axis": "along c", "isotope": "197Au", "quadrupole_coupling_size_MHz": 108, "highest_NQR_line_MHz": 53.9}, "Cd": {"Vzz_1e21_V_per_m2": null}}}, "ground_state": {"method": "r²SCAN", "program": "dft", "energy_above_hull_meV_per_atom": 0, "magnetic_order": "none"}, "notes_on_the_results": {"notes": ["In 10²¹ V/m², Vzz comes out as +0.16 (asymmetry 0.00) at Cd. That isn't given as a value, since it changes much with the k-points.", "At Au1, a coarser mesh of k-points changes the gradient by 5%.", "At Au2, a coarser mesh of k-points changes the gradient by 8%.", "By Löwdin's projections in the DFT code, Au1's d orbitals hold 9.79 electrons, and dxy + dx²−y² − (dxz + dyz)/2 − dz² is +0.02, with z along the axis of Vzz; Au2's d orbitals hold 9.80 electrons, and dxy + dx²−y² − (dxz + dyz)/2 − dz² is −0.01, with z along the axis of Vzz; Au3's d orbitals hold 9.80 electrons, and dxy + dx²−y² − (dxz + dyz)/2 − dz² is +0.01, with z along the axis of Vzz. These counts move charge from anions to cations, so they compare only between sites with like neighbours, and to about 0.03 electron. A positive imbalance makes Vzz more positive, but uneven p orbitals, which aren't counted, often outweigh it.", "The gradient at Au1, Au2 and Au3 is less sure than the known error says. Those of linear gold(I) were 11 to 38% too small, and those of square-planar gold(III) up to 1.9 mm/s off, most of all where the measured one is near zero."]}, "run_times": {"this_property": ["r²SCAN single point with electric field gradients (8 atoms, 3,087 k-points): 2.2 min on 4 vCPUs (Intel Xeon).", "r²SCAN single point with electric field gradients on a coarser k-mesh as a check (8 atoms, 1,600 k-points): 38 s on 4 vCPUs (Intel Xeon).", "r²SCAN single point (8 atoms, 576 k-points): 20 s on 4 vCPUs (AMD EPYC).", "Together these used 13 vCPU-minutes."]}}